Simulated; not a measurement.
{"material": "amorphous MgO on InGaAs₂", "family": "amorphous insulators on silicon, germanium and other cubic channels", "design": {"channel": "InGaAs2", "host": "Mg", "guest": null, "share": 0.5, "nitrogen": 0}, "what": "one periodic stack of amorphous MgO and InGaAs₂(001), with two interfaces", "formula": "Ga24In24Mg91As40O103", "method": "A stack is periodic, with two abrupt interfaces on InGaAs₂(001), and has no native oxide, interlayer, hydrogen or fixed charge. Both of the channel's faces end in Ga and In. The insulator has just enough extra anions to take the electrons of the faces' cut bonds. The channel is an unstrained, ordered cell of eight atoms, and not a random alloy. The insulator was melted and quenched between the faces by the learned potential PET-MAD, with every mass set to 25 u, under restraints that keep the channel whole, its back bonds free of anions, the anions apart and the film unpolarised. Then r²SCAN relaxed it for up to about eight steps at one k-point, with the channel's inner planes held, and lined up the two sides by the potentials at their atoms. The insulator's edges are medians over 6 cells of the glass alone, which PET-MAD quenched and r²SCAN relaxed. They are from PBE0 with 1/ε∞ of exact exchange, in one snapshot of PET-MAD's zero-point and 300 K vibrations. The channel's edges are HSE06's at r²SCAN's lattice, with the valence edge raised as spin–orbit coupling raises r²SCAN's. The code is our DFT code, but for the channel's lattice and spin–orbit shift and the glass's ε∞, which are VASP's.", "check_against_measurements": {"summary": "This method failed its check, against internal photoemission from one group on 12 channels and photoemission from seven groups on silicon. Between channels, a change in the insulator's conduction edge over the channel's valence edge was 0.68 eV off (root mean square), where 0.5 was allowed and predicting no change gives 0.70. A change of insulator was 0.69 eV off for electrons, against 0.64, and 0.87 for holes, against 0.92. Without silica, both were about twice as far off as predicting no change. Against internal photoemission, the conduction edges of insulators other than silica lay 0.5 eV too low on silicon, on average, and 0.5 eV too high on germanium. Barriers for holes were 0.7 eV too high on average, and Al₂O₃'s and HfO₂'s on silicon 0.9 to 2.3 eV too high. Nine of the alloy channels weren't compared, SiGe among them. The channel's gap, which the barrier for electrons subtracts, is unchecked, as are the density, the permittivity and the bonds.", "properties": {}}, "caveats": ["The potential feels no long-range field, and it sets where the ions near the interface end up, and so the interface's dipole. Melting eight pairs again in r²SCAN moved their mean barriers by up to 0.7 eV, and the standard errors leave that out.", "A stack has a gap if r²SCAN gives it over 0.3 eV at its one k-point. The others are averaged in, and the mean is unsound if they are the majority.", "By our own rule, a cell is partly crystallised if its cations' strongest Bragg peak is over half a perfect crystal's. Glassy ones have 0.15 to 0.4 of it, and some lie between.", "The hybrid's gaps of these glasses can miss those of real films by about 2 eV either way. Silica's is 9.9 eV against a measured 8.9 (Afanas'ev and Stesmans, 2000)."], "this_stack": {"electron_barrier_ev": 2.441, "hole_barrier_ev": 2.699, "r2scan_gap_at_one_k_point_ev": 1.546}, "mean_of_all_stacks": {"electron_barrier_ev": 2.218, "hole_barrier_ev": 2.922, "percent_with_a_gap": 100.0}, "partly_crystallised": false, "strongest_bragg_peak_of_the_cations": 0.219, "mean_atom_of_the_channel_faces": {"bonds_to_insulator_anions": 2.125, "bonds_to_insulator_cations": 0.625, "bonds_along_the_face": 0.0, "share_with_under_four_bonds": 0.0}, "largest_force_left_ev_angstrom": 0.112, "quench_ps": 13.8, "structure_from_learned_potential": {"lattice_angstrom": [[11.782, 0.0, 0.0], [0.0, 11.782, 0.0], [0.0, 0.0, 33.219]], "sites_fractional": [["Ga", 0.9802, 0.9933, 0.4459], ["In", 0.2807, 0.267, 0.4474], ["Ga", 0.0056, 0.5134, 0.4347], ["In", 0.2123, 0.7288, 0.4506], ["Ga", 0.5255, 0.0039, 0.4556], ["In", 0.7842, 0.306, 0.4413], ["Ga", 0.4959, 0.5072, 0.4355], ["In", 0.7808, 0.7718, 0.4412], ["As", 0.124, 0.3684, 0.401], ["As", 0.404, 0.126, 0.4046], ["As", 0.1095, 0.8758, 0.401], ["As", 0.3736, 0.6402, 0.4005], ["As", 0.617, 0.3795, 0.3958], ["As", 0.8801, 0.1346, 0.4023], ["As", 0.6143, 0.8746, 0.4046], ["As", 0.8922, 0.6395, 0.3925], ["Ga", 0.003, 0.2489, 0.3554], ["In", 0.2548, 0.0034, 0.3585], ["Ga", 0.0084, 0.7606, 0.3514], ["In", 0.2516, 0.5009, 0.3553], ["Ga", 0.5019, 0.249, 0.3543], ["In", 0.7475, 0.0035, 0.3567], ["Ga", 0.4986, 0.7527, 0.3554], ["In", 0.7538, 0.5062, 0.3531], ["As", 0.1151, 0.125, 0.3103], ["As", 0.385, 0.375, 0.3103], ["As", 0.1151, 0.625, 0.3103], ["As", 0.385, 0.875, 0.3103], ["As", 0.6151, 0.125, 0.3103], ["As", 0.885, 0.375, 0.3103], ["As", 0.6151, 0.625, 0.3103], ["As", 0.885, 0.875, 0.3103], ["Ga", 0.0, 0.0, 0.266], ["In", 0.25, 0.25, 0.266], ["Ga", 0.0, 0.5, 0.266], ["In", 0.25, 0.75, 0.266], ["Ga", 0.5, 0.0, 0.266], ["In", 0.75, 0.25, 0.266], ["Ga", 0.5, 0.5, 0.266], ["In", 0.75, 0.75, 0.266], ["As", 0.1151, 0.375, 0.2217], ["As", 0.385, 0.125, 0.2217], ["As", 0.1151, 0.875, 0.2217], ["As", 0.385, 0.625, 0.2217], ["As", 0.6151, 0.375, 0.2217], ["As", 0.885, 0.125, 0.2217], ["As", 0.6151, 0.875, 0.2217], ["As", 0.885, 0.625, 0.2217], ["Ga", 0.0, 0.25, 0.1773], ["In", 0.25, 0.0, 0.1773], ["Ga", 0.0, 0.75, 0.1773], ["In", 0.25, 0.5, 0.1773], ["Ga", 0.5, 0.25, 0.1773], ["In", 0.75, 0.0, 0.1773], ["Ga", 0.5, 0.75, 0.1773], ["In", 0.75, 0.5, 0.1773], ["As", 0.1151, 0.125, 0.133], ["As", 0.385, 0.375, 0.133], ["As", 0.1151, 0.625, 0.133], ["As", 0.385, 0.875, 0.133], ["As", 0.6151, 0.125, 0.133], ["As", 0.885, 0.375, 0.133], ["As", 0.6151, 0.625, 0.133], ["As", 0.885, 0.875, 0.133], ["Ga", 0.9959, 0.0023, 0.0881], ["In", 0.2452, 0.2552, 0.0913], ["Ga", 0.994, 0.5107, 0.0901], ["In", 0.2441, 0.7513, 0.087], ["Ga", 0.5036, 0.9999, 0.0902], ["In", 0.7469, 0.2514, 0.0866], ["Ga", 0.5031, 0.5028, 0.0882], ["In", 0.7393, 0.761, 0.0876], ["As", 0.1292, 0.4005, 0.0489], ["As", 0.3754, 0.1198, 0.0507], ["As", 0.099, 0.8729, 0.0412], ["As", 0.3933, 0.6341, 0.0441], ["As", 0.6137, 0.3805, 0.0397], ["As", 0.8883, 0.1297, 0.0421], ["As", 0.6242, 0.9025, 0.0397], ["As", 0.873, 0.6297, 0.0451], ["Ga", 0.0136, 0.2768, 0.0097], ["In", 0.2603, 0.9823, 0.0055], ["Ga", 0.9675, 0.7565, 0.9962], ["In", 0.2815, 0.4887, 0.9996], ["Ga", 0.4721, 0.2516, 0.0069], ["In", 0.7764, 0.0113, 0.984], ["Ga", 0.4858, 0.7884, 0.0028], ["In", 0.782, 0.4804, 0.9964], ["Mg", 0.1482, 0.1765, 0.8341], ["Mg", 0.0859, 0.1394, 0.7414], ["Mg", 0.7024, 0.8148, 0.6969], ["Mg", 0.4646, 0.3392, 0.6781], ["Mg", 0.8672, 0.3238, 0.5377], ["Mg", 0.3788, 0.7167, 0.8302], ["O", 0.536, 0.797, 0.5333], ["Mg", 0.0718, 0.7674, 0.9077], ["O", 0.4843, 0.5005, 0.6993], ["Mg", 0.5207, 0.9745, 0.7693], ["O", 0.481, 0.0339, 0.6625], ["Mg", 0.706, 0.3214, 0.647], ["Mg", 0.9179, 0.8049, 0.8235], ["Mg", 0.1294, 0.3616, 0.8852], ["O", 0.3578, 0.3767, 0.7677], ["Mg", 0.9139, 0.6619, 0.7529], ["Mg", 0.7644, 0.5203, 0.4977], ["O", 0.3329, 0.5453, 0.9435], ["Mg", 0.3642, 0.5947, 0.6749], ["O", 0.4164, 0.989, 0.4956], ["Mg", 0.7416, 0.0035, 0.7684], ["Mg", 0.9141, 0.7813, 0.5217], ["Mg", 0.7839, 0.9852, 0.5195], ["O", 0.6328, 0.9854, 0.8153], ["Mg", 0.1877, 0.8283, 0.6962], ["Mg", 0.4285, 0.7441, 0.7532], ["Mg", 0.7853, 0.1395, 0.5983], ["O", 0.4274, 0.0591, 0.575], ["O", 0.895, 0.0904, 0.9382], ["O", 0.3535, 0.3294, 0.9794], ["O", 0.1525, 0.9892, 0.7317], ["O", 0.5195, 0.2497, 0.5345], ["Mg", 0.3768, 0.8328, 0.5169], ["O", 0.023, 0.2739, 0.5543], ["O", 0.4459, 0.6612, 0.8831], ["O", 0.6896, 0.996, 0.9237], ["O", 0.5655, 0.7254, 0.959], ["Mg", 0.3033, 0.5057, 0.5024], ["Mg", 0.7317, 0.7306, 0.944], ["Mg", 0.758, 0.4425, 0.9021], ["O", 0.5418, 0.2902, 0.6278], ["Mg", 0.7834, 0.4841, 0.8023], ["Mg", 0.9226, 0.2848, 0.8491], ["Mg", 0.1503, 0.6948, 0.7733], ["Mg", 0.2525, 0.2171, 0.9507], ["O", 0.7575, 0.2919, 0.926], ["Mg", 0.0017, 0.1147, 0.5418], ["Mg", 0.295, 0.5028, 0.5849], ["O", 0.7991, 0.853, 0.5577], ["Mg", 0.2787, 0.9475, 0.7694], ["O", 0.4204, 0.5992, 0.6173], ["O", 0.2351, 0.05, 0.9473], ["Mg", 0.0295, 0.9059, 0.7585], ["Mg", 0.2717, 0.6248, 0.8951], ["O", 0.0447, 0.0694, 0.4864], ["O", 0.0581, 0.9338, 0.9009], ["Mg", 0.9262, 0.2803, 0.9339], ["O", 0.5711, 0.1873, 0.8829], ["O", 0.5766, 0.724, 0.7265], ["Mg", 0.4247, 0.2168, 0.7576], ["Mg", 0.5451, 0.9632, 0.5469], ["Mg", 0.6899, 0.7394, 0.5386], ["O", 0.8851, 0.4429, 0.4603], ["Mg", 0.2444, 0.3775, 0.7223], ["Mg", 0.9756, 0.5555, 0.9193], ["Mg", 0.3155, 0.7302, 0.615], ["O", 0.2447, 0.0303, 0.8294], ["Mg", 0.6362, 0.5733, 0.7008], ["Mg", 0.4272, 0.2542, 0.8571], ["Mg", 0.2908, 0.4481, 0.8166], ["O", 0.4269, 0.4701, 0.5445], ["Mg", 0.4023, 0.1394, 0.5253], ["Mg", 0.9708, 0.2765, 0.6095], ["O", 0.0359, 0.6823, 0.9555], ["O", 0.0788, 0.8436, 0.6445], ["O", 0.794, 0.572, 0.94], ["Mg", 0.8839, 0.2044, 0.7705], ["Mg", 0.0781, 0.5904, 0.8414], ["O", 0.4494, 0.9437, 0.8934], ["Mg", 0.9128, 0.0402, 0.8299], ["O", 0.718, 0.3355, 0.5007], ["O", 0.7182, 0.1481, 0.6562], ["O", 0.2117, 0.8558, 0.4946], ["O", 0.9348, 0.1508, 0.7158], ["Mg", 0.3341, 0.0851, 0.6868], ["Mg", 0.9725, 0.3056, 0.6961], ["Mg", 0.1566, 0.9044, 0.8518], ["O", 0.2872, 0.2754, 0.8973], ["O", 0.8038, 0.6759, 0.8008], ["O", 0.799, 0.664, 0.7089], ["O", 0.8771, 0.4923, 0.543], ["Mg", 0.8434, 0.5368, 0.6725], ["Mg", 0.0699, 0.0895, 0.9255], ["O", 0.0682, 0.3463, 0.6487], ["O", 0.6182, 0.7906, 0.641], ["O", 0.3456, 0.7798, 0.67], ["O", 0.0358, 0.7073, 0.5497], ["O", 0.3917, 0.0521, 0.7423], ["O", 0.8552, 0.9138, 0.8613], ["O", 0.5512, 0.4451, 0.9218], ["O", 0.2326, 0.7897, 0.8891], ["O", 0.6384, 0.9585, 0.726], ["Mg", 0.6483, 0.6604, 0.7759], ["Mg", 0.9454, 0.7752, 0.6761], ["O", 0.0463, 0.205, 0.8815], ["O", 0.1333, 0.027, 0.5643], ["Mg", 0.0757, 0.0046, 0.6223], ["O", 0.6966, 0.5225, 0.6436], ["Mg", 0.0453, 0.4039, 0.7822], ["Mg", 0.5337, 0.5327, 0.8548], ["O", 0.2205, 0.0789, 0.6414], ["Mg", 0.1136, 0.5165, 0.6523], ["O", 0.5821, 0.54, 0.4813], ["O", 0.2697, 0.7817, 0.7477], ["Mg", 0.4868, 0.8684, 0.6656], ["Mg", 0.054, 0.7083, 0.6086], ["O", 0.6619, 0.0296, 0.5844], ["O", 0.1806, 0.4686, 0.5373], ["O", 0.6803, 0.7654, 0.8878], ["Mg", 0.4125, 0.0057, 0.8385], ["Mg", 0.3817, 0.4037, 0.9158], ["Mg", 0.4526, 0.3347, 0.5812], ["O", 0.7227, 0.1751, 0.768], ["O", 0.663, 0.4858, 0.759], ["O", 0.2573, 0.1976, 0.5058], ["Mg", 0.2192, 0.2525, 0.6413], ["O", 0.9541, 0.6811, 0.8716], ["O", 0.4891, 0.6213, 0.7962], ["O", 0.8068, 0.1612, 0.8471], ["Mg", 0.5242, 0.7956, 0.9045], ["O", 0.0953, 0.3116, 0.7371], ["O", 0.637, 0.038, 0.495], ["O", 0.3001, 0.8377, 0.5727], ["Mg", 0.498, 0.6207, 0.5313], ["O", 0.9305, 0.408, 0.8911], ["O", 0.4664, 0.1565, 0.8121], ["O", 0.243, 0.6158, 0.8234], ["O", 0.229, 0.5181, 0.6932], ["O", 0.6482, 0.5968, 0.5636], ["Mg", 0.5396, 0.1155, 0.6158], ["Mg", 0.4926, 0.5891, 0.9386], ["Mg", 0.535, 0.0627, 0.9223], ["Mg", 0.8584, 0.0649, 0.673], ["O", 0.3294, 0.6685, 0.5077], ["O", 0.3193, 0.2576, 0.6897], ["O", 0.7919, 0.6871, 0.4953], ["O", 0.371, 0.8653, 0.9762], ["O", 0.9159, 0.3755, 0.9834], ["Mg", 0.0342, 0.5452, 0.5289], ["O", 0.149, 0.3567, 0.8259], ["Mg", 0.7657, 0.4947, 0.5873], ["O", 0.8777, 0.8992, 0.4756], ["Mg", 0.1924, 0.7478, 0.54], ["Mg", 0.6946, 0.9176, 0.8641], ["O", 0.8288, 0.1398, 0.5377], ["O", 0.3909, 0.4074, 0.4638], ["Mg", 0.532, 0.3911, 0.5052], ["Mg", 0.1879, 0.0179, 0.5071], ["O", 0.0798, 0.8222, 0.8089], ["O", 0.1912, 0.616, 0.6097], ["O", 0.8276, 0.8964, 0.665], ["O", 0.8519, 0.842, 0.9662], ["Mg", 0.641, 0.1547, 0.8241], ["Mg", 0.5974, 0.2901, 0.9297], ["Mg", 0.4877, 0.4778, 0.7585], ["Mg", 0.5836, 0.6331, 0.6174], ["O", 0.5343, 0.1747, 0.9652], ["Mg", 0.8969, 0.9335, 0.9157], ["O", 0.019, 0.1371, 0.7982], ["O", 0.8174, 0.3765, 0.6945], ["O", 0.8832, 0.9362, 0.7817], ["Mg", 0.7842, 0.6597, 0.8615], ["Mg", 0.7593, 0.1413, 0.9025], ["O", 0.1325, 0.5303, 0.894], ["O", 0.9714, 0.614, 0.6484], ["O", 0.0954, 0.5973, 0.47], ["O", 0.0302, 0.7633, 0.7276], ["Mg", 0.602, 0.1049, 0.6976], ["Mg", 0.1836, 0.3059, 0.5476], ["O", 0.419, 0.8668, 0.8005], ["Mg", 0.6995, 0.3233, 0.7373], ["O", 0.4151, 0.4194, 0.8545], ["O", 0.2888, 0.3302, 0.5954], ["Mg", 0.2836, 0.998, 0.5925], ["O", 0.7031, 0.5156, 0.8527], ["Mg", 0.3052, 0.9103, 0.9227], ["O", 0.0293, 0.5711, 0.7838], ["O", 0.9412, 0.1089, 0.621], ["O", 0.8052, 0.3202, 0.5976], ["Mg", 0.6674, 0.1865, 0.5219], ["O", 0.5537, 0.2597, 0.7194], ["O", 0.0866, 0.2332, 0.9624], ["O", 0.8877, 0.3582, 0.7956], ["Mg", 0.7342, 0.8909, 0.6131]]}, "structure_after_r2scan": {"lattice_angstrom": [[11.782, 0.0, 0.0], [0.0, 11.782, 0.0], [0.0, 0.0, 33.219]], "sites_fractional": [["Ga", 0.9773, 0.9815, 0.4458], ["In", 0.2774, 0.2569, 0.447], ["Ga", 0.0, 0.5056, 0.4339], ["In", 0.2083, 0.7141, 0.4513], ["Ga", 0.5226, 0.9915, 0.4552], ["In", 0.781, 0.295, 0.4405], ["Ga", 0.4942, 0.4971, 0.435], ["In", 0.7773, 0.7607, 0.4414], ["As", 0.1216, 0.3624, 0.4009], ["As", 0.4029, 0.1195, 0.4037], ["As", 0.1086, 0.8665, 0.4013], ["As", 0.3746, 0.6353, 0.4008], ["As", 0.6152, 0.3714, 0.3951], ["As", 0.8815, 0.1277, 0.402], ["As", 0.613, 0.8658, 0.4039], ["As", 0.8907, 0.6345, 0.3916], ["Ga", 0.0006, 0.2462, 0.3552], ["In", 0.2509, 0.9986, 0.3591], ["Ga", 0.0062, 0.7576, 0.3512], ["In", 0.2495, 0.4978, 0.356], ["Ga", 0.4981, 0.2452, 0.3539], ["In", 0.7454, 0.9997, 0.3574], ["Ga", 0.4963, 0.749, 0.355], ["In", 0.7502, 0.5022, 0.3534], ["As", 0.1151, 0.125, 0.3103], ["As", 0.385, 0.375, 0.3103], ["As", 0.1151, 0.625, 0.3103], ["As", 0.385, 0.875, 0.3103], ["As", 0.6151, 0.125, 0.3103], ["As", 0.885, 0.375, 0.3103], ["As", 0.6151, 0.625, 0.3103], ["As", 0.885, 0.875, 0.3103], ["Ga", 0.0, 0.0, 0.266], ["In", 0.25, 0.25, 0.266], ["Ga", 0.0, 0.5, 0.266], ["In", 0.25, 0.75, 0.266], ["Ga", 0.5, 0.0, 0.266], ["In", 0.75, 0.25, 0.266], ["Ga", 0.5, 0.5, 0.266], ["In", 0.75, 0.75, 0.266], ["As", 0.1151, 0.375, 0.2217], ["As", 0.385, 0.125, 0.2217], ["As", 0.1151, 0.875, 0.2217], ["As", 0.385, 0.625, 0.2217], ["As", 0.6151, 0.375, 0.2217], ["As", 0.885, 0.125, 0.2217], ["As", 0.6151, 0.875, 0.2217], ["As", 0.885, 0.625, 0.2217], ["Ga", 0.0, 0.25, 0.1773], ["In", 0.25, 0.0, 0.1773], ["Ga", 0.0, 0.75, 0.1773], ["In", 0.25, 0.5, 0.1773], ["Ga", 0.5, 0.25, 0.1773], ["In", 0.75, 0.0, 0.1773], ["Ga", 0.5, 0.75, 0.1773], ["In", 0.75, 0.5, 0.1773], ["As", 0.1151, 0.125, 0.133], ["As", 0.385, 0.375, 0.133], ["As", 0.1151, 0.625, 0.133], ["As", 0.385, 0.875, 0.133], ["As", 0.6151, 0.125, 0.133], ["As", 0.885, 0.375, 0.133], ["As", 0.6151, 0.625, 0.133], ["As", 0.885, 0.875, 0.133], ["Ga", 0.9973, 0.9998, 0.0874], ["In", 0.247, 0.2525, 0.0912], ["Ga", 0.9963, 0.5069, 0.0896], ["In", 0.2464, 0.7486, 0.0867], ["Ga", 0.5062, 0.9965, 0.0897], ["In", 0.7497, 0.2477, 0.0859], ["Ga", 0.5054, 0.4992, 0.0878], ["In", 0.7431, 0.7558, 0.0869], ["As", 0.1292, 0.3944, 0.0481], ["As", 0.3726, 0.1108, 0.0512], ["As", 0.097, 0.8637, 0.0409], ["As", 0.3917, 0.6249, 0.044], ["As", 0.6124, 0.3722, 0.0389], ["As", 0.8883, 0.1226, 0.0409], ["As", 0.6252, 0.8947, 0.0392], ["As", 0.8691, 0.6157, 0.0445], ["Ga", 0.0165, 0.2669, 0.009], ["In", 0.2631, 0.9682, 0.0058], ["Ga", 0.9668, 0.7394, 0.9963], ["In", 0.2834, 0.4758, 0.9988], ["Ga", 0.4716, 0.2379, 0.0069], ["In", 0.7771, 0.9945, 0.9835], ["Ga", 0.4885, 0.7739, 0.0029], ["In", 0.7837, 0.4621, 0.9945], ["Mg", 0.1489, 0.1534, 0.834], ["Mg", 0.0874, 0.1174, 0.741], ["Mg", 0.7011, 0.793, 0.6964], ["Mg", 0.4653, 0.317, 0.6777], ["Mg", 0.8664, 0.3051, 0.5371], ["Mg", 0.3802, 0.6941, 0.8296], ["O", 0.5356, 0.7804, 0.5317], ["Mg", 0.0739, 0.7439, 0.9084], ["O", 0.4844, 0.4783, 0.6989], ["Mg", 0.5207, 0.9542, 0.7697], ["O", 0.4801, 0.0119, 0.6617], ["Mg", 0.7053, 0.3001, 0.6467], ["Mg", 0.9188, 0.783, 0.8247], ["Mg", 0.132, 0.3389, 0.8854], ["O", 0.3578, 0.3548, 0.7671], ["Mg", 0.9146, 0.6411, 0.7531], ["Mg", 0.7623, 0.5058, 0.4974], ["O", 0.3361, 0.5278, 0.9428], ["Mg", 0.3648, 0.5729, 0.6744], ["O", 0.4131, 0.9732, 0.4946], ["Mg", 0.7419, 0.9802, 0.7684], ["Mg", 0.913, 0.7653, 0.5211], ["Mg", 0.7796, 0.9683, 0.5199], ["O", 0.6348, 0.9633, 0.8157], ["Mg", 0.1863, 0.8064, 0.6966], ["Mg", 0.4295, 0.7224, 0.7527], ["Mg", 0.7838, 0.1203, 0.5976], ["O", 0.4255, 0.0439, 0.5739], ["O", 0.8964, 0.0711, 0.939], ["O", 0.3536, 0.3154, 0.9794], ["O", 0.1527, 0.9664, 0.7322], ["O", 0.5177, 0.2333, 0.5326], ["Mg", 0.3754, 0.816, 0.5161], ["O", 0.0216, 0.2554, 0.5538], ["O", 0.4489, 0.6405, 0.8826], ["O", 0.6892, 0.9779, 0.9244], ["O", 0.5667, 0.7085, 0.9592], ["Mg", 0.3031, 0.4894, 0.5018], ["Mg", 0.7336, 0.7121, 0.9443], ["Mg", 0.7596, 0.42, 0.9017], ["O", 0.5411, 0.2698, 0.6268], ["Mg", 0.7848, 0.4628, 0.8017], ["Mg", 0.9257, 0.2628, 0.8482], ["Mg", 0.1506, 0.6734, 0.7744], ["Mg", 0.2552, 0.1992, 0.9513], ["O", 0.7584, 0.2722, 0.9285], ["Mg", 0.0001, 0.0958, 0.5419], ["Mg", 0.2936, 0.4835, 0.5839], ["O", 0.7984, 0.8355, 0.5574], ["Mg", 0.2791, 0.9251, 0.7696], ["O", 0.4195, 0.5794, 0.6166], ["O", 0.2378, 0.0325, 0.9477], ["Mg", 0.0299, 0.8837, 0.7592], ["Mg", 0.273, 0.6021, 0.8938], ["O", 0.0438, 0.0553, 0.4861], ["O", 0.0632, 0.9116, 0.9032], ["Mg", 0.9286, 0.2602, 0.9336], ["O", 0.5734, 0.1674, 0.8837], ["O", 0.577, 0.7011, 0.7259], ["Mg", 0.4256, 0.1949, 0.7576], ["Mg", 0.5421, 0.9468, 0.5459], ["Mg", 0.6887, 0.7223, 0.5386], ["O", 0.8784, 0.4335, 0.4579], ["Mg", 0.2447, 0.3563, 0.7213], ["Mg", 0.9759, 0.5324, 0.9204], ["Mg", 0.3139, 0.7101, 0.6148], ["O", 0.2452, 0.0078, 0.8298], ["Mg", 0.6362, 0.5509, 0.7005], ["Mg", 0.4293, 0.2333, 0.8573], ["Mg", 0.2912, 0.4258, 0.8162], ["O", 0.4255, 0.4528, 0.5436], ["Mg", 0.3996, 0.124, 0.5243], ["Mg", 0.9697, 0.2561, 0.6089], ["O", 0.0353, 0.6615, 0.9566], ["O", 0.0776, 0.8229, 0.6446], ["O", 0.7945, 0.5532, 0.9386], ["Mg", 0.8853, 0.1826, 0.7692], ["Mg", 0.0773, 0.5655, 0.8421], ["O", 0.45, 0.9239, 0.894], ["Mg", 0.9131, 0.0198, 0.8298], ["O", 0.7173, 0.3198, 0.4998], ["O", 0.7172, 0.1263, 0.6552], ["O", 0.2095, 0.8407, 0.4947], ["O", 0.9371, 0.1284, 0.7146], ["Mg", 0.3343, 0.0642, 0.6864], ["Mg", 0.9739, 0.284, 0.6955], ["Mg", 0.1579, 0.8821, 0.8526], ["O", 0.2909, 0.2545, 0.8977], ["O", 0.8037, 0.6532, 0.8009], ["O", 0.8002, 0.6423, 0.7088], ["O", 0.876, 0.4743, 0.5422], ["Mg", 0.8434, 0.5147, 0.6724], ["Mg", 0.0724, 0.0697, 0.9265], ["O", 0.0684, 0.3248, 0.6479], ["O", 0.6169, 0.7703, 0.6399], ["O", 0.3443, 0.7587, 0.6698], ["O", 0.034, 0.6914, 0.5495], ["O", 0.391, 0.0309, 0.7422], ["O", 0.8587, 0.8943, 0.8622], ["O", 0.553, 0.4256, 0.9217], ["O", 0.2348, 0.7674, 0.8898], ["O", 0.6375, 0.9362, 0.7261], ["Mg", 0.6485, 0.6381, 0.7755], ["Mg", 0.944, 0.7538, 0.6763], ["O", 0.0484, 0.1833, 0.8818], ["O", 0.1337, 0.009, 0.5638], ["Mg", 0.0754, 0.9841, 0.6221], ["O", 0.6971, 0.5019, 0.6431], ["Mg", 0.0464, 0.3819, 0.7818], ["Mg", 0.5352, 0.5108, 0.8549], ["O", 0.2201, 0.0581, 0.6413], ["Mg", 0.1129, 0.4952, 0.651], ["O", 0.5804, 0.5257, 0.4808], ["O", 0.2699, 0.7583, 0.7481], ["Mg", 0.4851, 0.8468, 0.6648], ["Mg", 0.0526, 0.689, 0.6085], ["O", 0.6605, 0.0104, 0.583], ["O", 0.1789, 0.4506, 0.5354], ["O", 0.6826, 0.7454, 0.8877], ["Mg", 0.4128, 0.9838, 0.8389], ["Mg", 0.3836, 0.3844, 0.9156], ["Mg", 0.4515, 0.3158, 0.5803], ["O", 0.7245, 0.1519, 0.7679], ["O", 0.6633, 0.4631, 0.7587], ["O", 0.2556, 0.1831, 0.5042], ["Mg", 0.2194, 0.2318, 0.6405], ["O", 0.9552, 0.659, 0.872], ["O", 0.4893, 0.599, 0.7956], ["O", 0.8079, 0.1407, 0.8479], ["Mg", 0.5255, 0.7757, 0.9038], ["O", 0.0962, 0.29, 0.7366], ["O", 0.6341, 0.0222, 0.4944], ["O", 0.3016, 0.8194, 0.5726], ["Mg", 0.497, 0.6038, 0.5308], ["O", 0.9302, 0.3863, 0.8902], ["O", 0.4682, 0.1346, 0.8122], ["O", 0.2434, 0.5927, 0.8244], ["O", 0.2289, 0.4961, 0.6916], ["O", 0.6484, 0.5783, 0.5629], ["Mg", 0.5386, 0.0955, 0.6154], ["Mg", 0.4958, 0.5703, 0.9385], ["Mg", 0.5345, 0.0434, 0.9232], ["Mg", 0.8585, 0.0436, 0.672], ["O", 0.3273, 0.6523, 0.5063], ["O", 0.3197, 0.2366, 0.6888], ["O", 0.7897, 0.6726, 0.4946], ["O", 0.3724, 0.8506, 0.9771], ["O", 0.9233, 0.3661, 0.9811], ["Mg", 0.0331, 0.5292, 0.5287], ["O", 0.1493, 0.3347, 0.8259], ["Mg", 0.7652, 0.4748, 0.5868], ["O", 0.875, 0.886, 0.4751], ["Mg", 0.1904, 0.7335, 0.5402], ["Mg", 0.6983, 0.8985, 0.8649], ["O", 0.8267, 0.1226, 0.5369], ["O", 0.39, 0.3947, 0.4621], ["Mg", 0.5301, 0.3756, 0.5041], ["Mg", 0.1873, 0.0027, 0.5063], ["O", 0.0806, 0.8008, 0.8097], ["O", 0.1894, 0.5966, 0.6082], ["O", 0.8263, 0.8752, 0.6647], ["O", 0.8521, 0.8245, 0.9665], ["Mg", 0.6434, 0.1327, 0.8243], ["Mg", 0.5979, 0.2708, 0.9306], ["Mg", 0.4877, 0.4563, 0.7581], ["Mg", 0.5831, 0.6122, 0.617], ["O", 0.5325, 0.1567, 0.966], ["Mg", 0.9017, 0.9142, 0.9163], ["O", 0.0194, 0.1166, 0.798], ["O", 0.818, 0.3539, 0.694], ["O", 0.8835, 0.9141, 0.7822], ["Mg", 0.7851, 0.6359, 0.8622], ["Mg", 0.7589, 0.1232, 0.903], ["O", 0.1333, 0.5071, 0.895], ["O", 0.9702, 0.5924, 0.6476], ["O", 0.0868, 0.5881, 0.4701], ["O", 0.03, 0.7422, 0.7278], ["Mg", 0.602, 0.0815, 0.6969], ["Mg", 0.1814, 0.2886, 0.5465], ["O", 0.42, 0.8453, 0.8006], ["Mg", 0.6997, 0.3001, 0.7372], ["O", 0.4157, 0.3987, 0.8541], ["O", 0.2873, 0.3104, 0.5941], ["Mg", 0.2839, 0.9797, 0.5923], ["O", 0.7038, 0.4916, 0.8522], ["Mg", 0.3051, 0.8904, 0.9233], ["O", 0.0296, 0.5493, 0.7841], ["O", 0.9399, 0.0879, 0.6193], ["O", 0.8039, 0.3009, 0.5969], ["Mg", 0.6662, 0.1708, 0.5209], ["O", 0.5543, 0.2365, 0.7187], ["O", 0.089, 0.2166, 0.9626], ["O", 0.8886, 0.3362, 0.7947], ["Mg", 0.7325, 0.8723, 0.6129]]}, "definitions": "The barrier for holes is the channel's valence edge less the insulator's, and that for electrons is the insulator's conduction edge less the channel's. By our own rule, the glass's valence edge passes over one filled level for every 20 anions, which in oxides usually puts it 0.2 to 0.7 eV under the highest, and with nitrogen can put it further. Its conduction edge passes over up to as many empty levels that are spread over fewer than ten atoms.", "run_times": ["r²SCAN and HSE06 on the channel's crystal in our DFT code (8 atoms): 279 s on 16 vCPUs (AMD EPYC).", "melt, quench and vibrations of the glass with PET-MAD, 6 runs (132 atoms): 2,167 to 2,276 s each on 4 vCPUs (AMD EPYC).", "r²SCAN relaxation of the glass in our DFT code, 6 runs (132 atoms): 111 to 925 s each on 16 vCPUs (AMD EPYC, Intel Xeon).", "levels of the glass in our DFT code, once with HSE06 and twice with dielectric-dependent PBE0, 6 runs (132 atoms): 323 to 548 s each on 16 vCPUs (AMD EPYC).", "melt and quench of the insulator on the channel with PET-MAD, 10 runs (282 atoms): 1,409 to 3,086 s each on 16 vCPUs (AMD EPYC).", "r²SCAN relaxation of the stack in our DFT code, 10 runs (282 atoms): 256 to 547 s each on 16 vCPUs (AMD EPYC, Intel Xeon)."]}